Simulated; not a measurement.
{"formula": "RbKUCl6", "space_group": "P-31c", "property": "relaxed structure and formation energy", "method": {"name": "r²SCAN+U (U = 1 eV on uranium)", "program": "dft", "known_error": "On oxides and halides of Ce and uranium in our tests, it missed measured formation enthalpies by 0.04 eV per atom on average."}, "notes": ["A learned potential took the relaxation's first steps, and DFT finished it. No distortion of lower symmetry was looked for, except any that an order of spins or orbitals brings, so the crystal may be unstable against one.", "The values with spin–orbit coupling rest on a further run, with no atom moved and the spins started along c. All the others leave it out.", "The hull is built from a list of measured and predicted phases of these elements, in the same method. Most of those were relaxed by a learned potential and then loosely by DFT, which in a few left the potential's cell as it was.", "The energies of the metals with a U, and of O₂, F₂ and Cl₂, each have a shift that is fitted to measured formation enthalpies.", "The formation energy is relative to bcc Rb, bcc K, uranium's fitted energy and Cl₂'s fitted energy.", "Our list of phases has no other structure of this formula, so none was compared.", "The moments on uranium are the spins alone, without the orbital moment, which opposes the spin and is usually as large or larger. The real moments on uranium, and their order, may be quite different, or they may vanish.", "Uranium has no stable isotope, so this crystal is radioactive.", "The formation energy isn't corrected for spin–orbit coupling.", "In our tests on UO₂, CeO₂ and CeF₃, the gap in r²SCAN+U was about 1 to 3 eV too narrow (against the measured gaps in Chen and Kaltsoyannis, J. Phys. Chem. C 126, 11426, 2022; Lukens et al., Chemical Science, 2023; and Itoh et al., Journal of Luminescence, 2009).", "With spin–orbit coupling a gap in r²SCAN+U is usually too narrow, so it needn't be nearer the real one than the gap without.", "r²SCAN+U can choose the wrong magnetic order, or give one to a crystal that really has none."], "caution": "Some of these results are doubtful; see the notes after them.", "structure": {"cell": {"a": 7.698, "c": 12.971}, "sites": [["Rb", "2b", 0, 0, 0], ["K", "2c", "1/3", "2/3", 0.25], ["U", "2d", "2/3", "1/3", 0.25], ["Cl", "12i", 0.0486, 0.3904, 0.6329]], "relaxed_in": "r²SCAN+U (U = 1 eV on uranium)", "before_relaxation": {"source": "a calculated one from the Alexandria database", "space_group": "P-31c", "cell": {"a": 7.761, "c": 13.321}, "sites": [["Rb", "2b", 0, 0, 0], ["K", "2c", "1/3", "2/3", 0.25], ["U", "2d", "2/3", "1/3", 0.25], ["Cl", "12i", 0.0523, 0.3912, 0.6364]]}}, "values": {"formation_energy_eV_per_atom": -2.206, "energy_above_hull_meV_per_atom": 16, "band_gap_eV": 1.93, "gap_is_direct": true, "least_direct_gap_eV": 1.93, "density_g_per_cm3": 2.87, "volume_Å3_per_atom": 36.98, "magnetic_order": "ferromagnetic", "kind_of_order_is_decided_in_this_method": false, "net_moment_μB_per_formula_unit": 2.0, "band_gap_with_spin_orbit_eV": 1.59, "dimensions_of_bonding": 3, "is_polar": false, "nearest_neighbours_Å": {"U–Cl": 2.64, "K–Cl": 3.14, "Rb–Cl": 3.32}, "neighbours": {"Rb": "6 Cl at 3.32 Å [RbCl₆ octahedron, angles 85 to 95°]", "K": "6 Cl at 3.14 Å [KCl₆ octahedron, angles 72 to 99°]", "U": "6 Cl at 2.64 Å [UCl₆ octahedron]", "Cl": "1 U at 2.64 Å, 1 K at 3.14 Å and 1 Rb at 3.32 Å"}, "lowest_mixture_of_other_formulas": [{"formula": "K2UCl6", "space_group": "P2_1/c", "share_of_atoms": 0.5, "formation_energy_eV_per_atom": -2.212, "structure_is_from": "Alexandria"}, {"formula": "Rb2UCl6", "space_group": "P-3m1", "share_of_atoms": 0.5, "formation_energy_eV_per_atom": -2.231, "structure_is_by_analogy": true}], "energy_above_that_mixture_meV_per_atom": 16}, "notes_on_the_results": {"notes": ["The magnetic order is undecided, since the lowest states are too close to rank with confidence. The spins lie 7.7 Å or more apart and hardly couple, so they would be paramagnetic at all but the lowest temperatures.", "Occupations of the f shells' natural orbitals, out of 1 for each spin, with U = 1 eV on uranium: U, majority 1.00 × 2, 0.14 × 2, 0.07, 0.04 × 2 and minority 0.09 × 3, 0.04 × 2, 0.03, 0.00. These 5f orbitals are found without spin–orbit coupling, which would mix them, so the real states are combinations of them.", "The electrons with a U may settle in several states, and this is the lowest that a search found in this cell.", "The band gap is direct, at M. Both edges of the gap belong to the majority spin."]}, "run_times": {"relaxation_and_ground_state": ["The learned potential PET-OMat, first guess at the structure, which DFT may not use (18 atoms): 10 s on 4 vCPUs (Intel Xeon).", "r²SCAN+U single point, 9 runs (18 atoms): from 17 s (12 k-points, light settings) to 88 s (18 k-points, spin-polarised) on 4 vCPUs (Intel Xeon), summing to 7.4 min.", "r²SCAN+U single point, 4 runs (36 atoms, spin-polarised, light settings): from 11 s (9 k-points) to 48 s (16 k-points) on 16 vCPUs, summing to 1.9 min.", "r²SCAN+U search for the lowest filling of the orbitals, 2 runs (18 atoms, 2×2×2 k-mesh, spin-polarised, light settings): 30 to 33 s each on 4 vCPUs (Intel Xeon).", "r²SCAN+U relaxation, 3 runs (18 atoms, spin-polarised): from 27 s (75 k-points, 2 steps) to 94 s (18 k-points, 8 steps) on 16 vCPUs, summing to 3.5 min.", "r²SCAN+U single point with band energies, 3 runs (18 atoms, spin-polarised): from 23 s (12 k-points, bands at 14 k-points) to 40 s (75 k-points, bands at 21 k-points) on 16 vCPUs, summing to 89 s.", "r²SCAN+U+SOC single point with band energies, 2 runs (18 atoms, 12 k-points): 2.7 min (bands at 14 k-points) and 14 min (with a search for the band edges over many further k-points) on 16 vCPUs (Intel Xeon).", "Together these used 7.0 vCPU-hours."]}}